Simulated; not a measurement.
{"title": "SiH₂* → SiH* + H*, bridging neighbouring atoms of two dimers in one row (Si and Si) on Si(001)-2×1, with one Ge atom in the nearest like top site that isn't bonded to the site", "sort": "decomposition of an adsorbed fragment", "process": "epitaxy on Si from the vapour, or its doping, pretreatment or contamination", "equation": "SiH₂* → SiH* + H*", "surface": "Si(001)-2×1, with one Ge atom in the nearest like top site that isn't bonded to the site: rows of dimers, eight to a cell. It is clean but for the reacting site. The site is neighbouring atoms of two dimers in one row (Si and Si), which the group bridges. In the equation, * marks a group on the surface.", "series": [{"series": "decomposition of an adsorbed fragment, as a guest atom changes (reaction: SiH₂* → SiH* + H*; crystal: Si; face: (001)-2×1; cover of the other sites: none; bridging neighbouring atoms of two dimers in one row (Si and Si))", "what_changes": "a guest atom", "here": "with one Ge atom in the nearest like top site that isn't bonded to the site"}, {"series": "decomposition of an adsorbed fragment, as the site changes (reaction: SiH₂* → SiH* + H*; crystal: Si; face: (001)-2×1; cover of the other sites: none; a guest atom: with one Ge atom in the nearest like top site that isn't bonded to the site)", "what_changes": "the site", "here": "bridging neighbouring atoms of two dimers in one row (Si and Si)"}], "method": {"slab": "The slab has 7 atomic layers, and was built at the bulk's r²SCAN+rVV10 lattice constants. Its lowest two layers are held, as is the underside's ending of H. The top's reconstruction and cover were chosen, and weren't tested against others. For this record DFT relaxed all but the 64 held atoms of the slab's 147 (GeSi₁₁₂H₃₄), in a periodic cell of 15.37 by 15.37 Å at 90° (2.36 nm²) that is 25 Å high.", "dft": "Plane-wave PAW DFT in our DFT code, with a cutoff of 510 eV (around which the plane waves fade out), the single k-point (0.25, 0.25), Gaussian smearing of 0.02 eV and a dipole correction. Structures were converged on r²SCAN+rVV10's own forces, to 0.03 eV/Å unless a doubt says otherwise, by our optimiser, in which a learned potential only chooses the next point. Each energy is then a single point with a search for lower electronic states, magnetic ones included. The values in HSE06-D3(BJ), rev-vdW-DF2 and RPBE are such single points on r²SCAN+rVV10's structures, and not those methods' own minima or saddles. RPBE has no dispersion term, so can put a state that dispersion binds, as it does a large adsorbed molecule, far too high.", "search": "Paths were searched with the potential PET-MAD (PET-MAD-S 1.6, learned from r²SCAN without spin), with D3(BJ) added. From 4 choices of reacting atoms it relaxed 101 poses with the bonds half made, tried to climb from 7 of them to saddles, and drove the bonds from 10 other starts, and found 17 paths, repeats included. The choices were of these sorts: the group's H moves to a surface Si atom that is bonded to its site; the group's H moves to a surface Si atom that is three or more bonds from its site. 4 of the lowest paths were then tried in DFT. The record gives one that runs downhill from the gas if there is one, and otherwise the lowest, preferring those without side reactions. Each saddle has a negative curvature in DFT, and was followed down on both sides. A lower path, or another reaction altogether, may exist.", "zero_point_terms": "They are harmonic, from the vibrations of 8 atoms at and around the reacting bonds, with all the others held. Each is for r²SCAN+rVV10's own states, and needn't suit a method whose value is between others. ", "warnings": "The optimiser's points go through the program's interface for dynamics, which can warn of a trajectory's energy whenever the search jumps to an unrelated structure. A real change of electronic state at a given structure shows against its single point, and is then listed as a doubt."}, "known_errors": ["This sort of step missed our check against measurements. Against a barrier that we estimated from the measured lifetime of SiH₃ on Si(001) and an assumed prefactor, with zero-point terms added and the lowest of our mechanisms, r²SCAN+rVV10 was 0.34 eV too low (36% of its size). On the same structures the error was 0.34 eV (37%) in HSE06-D3(BJ), 0.53 eV (56%) in rev-vdW-DF2, 0.40 eV (43%) in RPBE.", "In 94 random steps of this kind, a second search with two to four times the tries found a path more than 0.1 eV lower, or one with no barrier, in 6, where barriers averaged 1.0 eV. Six slower ones hadn't ended, and neither search can find a mechanism that wasn't among its routes.", "On our structures, mostly of non-metals, VASP's single points repeated 133 of r²SCAN+rVV10's barriers to 0.008 eV on average (1% of their mean size), and 159 reaction energies to 0.012 eV (1%). A finer k-mesh moved such values by under 0.01 eV on average (under 1%), and by 0.17 eV at most.", "Energies are electronic ones, extrapolated to no smearing, with no zero-point, thermal or entropy terms and no spin–orbit coupling. They hold for this slab and coverage, and the slab's size wasn't varied for this case."], "doubts": ["Some of these results are doubtful; see the notes after them."], "reacting_bonds": {"site_and_mechanism": "the group's H moves to a surface Si atom that is bonded to its site", "bonds_to_form": ["H147–Si12"], "bonds_to_break": ["Si145–H147"]}, "outcome": "One saddle was found on the path.", "values": [{"quantity": "barrier", "definition": "The energy of the saddle less that of the surface before the step. The path itself starts 0.15 eV above the latter, and no barrier between those two was calculated.", "eV": {"r²SCAN+rVV10": 1.01, "HSE06-D3(BJ)": 1.13, "rev-vdW-DF2": 0.75, "RPBE": 0.79}, "agreement": "The slab's 3 methods with dispersion span 0.38 eV, or 38% of r²SCAN+rVV10's value.", "zero_point_term_to_add_eV": {"r²SCAN+rVV10": -0.09}}, {"quantity": "reverse barrier", "definition": "The energy of the saddle less that of the path's end.", "eV": {"r²SCAN+rVV10": 0.88, "HSE06-D3(BJ)": 0.9, "rev-vdW-DF2": 0.75, "RPBE": 0.78}, "agreement": "The slab's 3 methods with dispersion span 0.15 eV, or 17% of r²SCAN+rVV10's value.", "zero_point_term_to_add_eV": {"r²SCAN+rVV10": -0.08}}, {"quantity": "reaction energy", "definition": "The energy of the path's end less that of the surface before the step. It's negative where the step releases energy. The product is the minimum in which this path ends, and may not be the lowest.", "eV": {"r²SCAN+rVV10": 0.13, "HSE06-D3(BJ)": 0.23, "rev-vdW-DF2": -0.01, "RPBE": 0.0}, "agreement": "The slab's 3 methods with dispersion lie on both sides of zero, and span 0.24 eV, or 185% of r²SCAN+rVV10's value.", "zero_point_term_to_add_eV": {"r²SCAN+rVV10": -0.01}}, {"quantity": "reaction energy to the lowest product found", "definition": "The same equation's energy, to the lowest product of a separate search over sites and conformers, which a learned potential proposed and DFT relaxed. No path to that product was calculated. This case's series take this value. Its route or site, before it relaxed: the group's H moves to a surface Si atom that is bonded to its site. In it Si12 is bonded to H147, Si28, Si24 and Si11; Si145 is bonded to H146, Si11, Si15 and Si27; H147 is bonded to Si12.", "eV": {"r²SCAN+rVV10": -0.39, "HSE06-D3(BJ)": -0.34, "rev-vdW-DF2": -0.54, "RPBE": -0.43}, "agreement": "The slab's 3 methods with dispersion agree on the sign, and span 0.20 eV, or 51% of r²SCAN+rVV10's value. RPBE, without dispersion, has the same sign as r²SCAN+rVV10."}], "rate_constants": {"about": "log₁₀ of rates in s⁻¹ over one saddle at one site, by harmonic transition-state theory. Each takes its method's energies, and r²SCAN+rVV10's quantum vibrations of the atoms that the zero-point terms cover, with those under 50 cm⁻¹ raised to that. The spread is that of the methods with dispersion. It isn't the whole error, since tunnelling, other paths, anharmonic motion and the other atoms' entropy are left out. None is given where a barrier is too low for the theory, or from a molecule that the method binds by under 3kT. They haven't been checked against measurements, and aren't rates of growth or etching.", "tables": [{"of": "From the surface before the step over the saddle.", "rates": [{"celsius": 400, "log10_per_second": {"r²SCAN+rVV10": 6.0, "HSE06-D3(BJ)": 5.1, "rev-vdW-DF2": 8.0, "RPBE": 7.7}, "spread_in_decades": 2.9}, {"celsius": 600, "log10_per_second": {"r²SCAN+rVV10": 7.7, "HSE06-D3(BJ)": 6.9, "rev-vdW-DF2": 9.2, "RPBE": 8.9}, "spread_in_decades": 2.3}, {"celsius": 800, "log10_per_second": {"r²SCAN+rVV10": 8.7, "HSE06-D3(BJ)": 8.1, "rev-vdW-DF2": 9.9, "RPBE": 9.7}, "spread_in_decades": 1.8}, {"celsius": 1000, "log10_per_second": {"r²SCAN+rVV10": 9.4, "HSE06-D3(BJ)": 8.9, "rev-vdW-DF2": 10.4, "RPBE": 10.3}, "spread_in_decades": 1.5}]}, {"of": "Backwards from the path's end over the saddle. ", "rates": [{"celsius": 400, "log10_per_second": {"r²SCAN+rVV10": 7.2, "HSE06-D3(BJ)": 7.0, "rev-vdW-DF2": 8.1, "RPBE": 7.9}, "spread_in_decades": 1.1}, {"celsius": 600, "log10_per_second": {"r²SCAN+rVV10": 8.6, "HSE06-D3(BJ)": 8.5, "rev-vdW-DF2": 9.3, "RPBE": 9.2}, "spread_in_decades": 0.8}, {"celsius": 800, "log10_per_second": {"r²SCAN+rVV10": 9.5, "HSE06-D3(BJ)": 9.4, "rev-vdW-DF2": 10.1, "RPBE": 10.0}, "spread_in_decades": 0.7}, {"celsius": 1000, "log10_per_second": {"r²SCAN+rVV10": 10.1, "HSE06-D3(BJ)": 10.1, "rev-vdW-DF2": 10.6, "RPBE": 10.5}, "spread_in_decades": 0.5}]}]}, "notes": ["The path was built on another form of the surface, to which the potential relaxed it. In DFT that lies 0.15 eV below the prepared one, whose place it takes as the reference.", "HSE06-D3(BJ)'s values are less sure, since the program warned of the surface before the step, the saddle and the path's end (dispersion reference change)."], "states": {"about": "All of these are r²SCAN+rVV10's, unless a key names another method. An atom's number is its place in the cell, and a bonded neighbour is any atom within about 1.3 times the sum of the covalent radii, which at a saddle can be a mere contact. Energies count from the surface before the step, with any arriving gas far away. An imaginary wavenumber is from DFT's curvature along a direction that the optimiser's model gave, so its size is a lower limit. Stiff vibrations are the harmonic ones above 1300 cm⁻¹, of the atoms around the reacting bonds alone. Bader's charges are left out where their basins were doubtful, and on a slab with covalent bonds between like atoms, where their signs can mislead. Löwdin's are on another scale, and are too positive by the electrons that their orbitals miss, as their mean shows. Atoms' moments are Hirshfeld's. A slab's gap and edges are those of the whole thin slab at its k-points, surface states and underside included, so they aren't the material's own. Those points omit Γ, so they can overstate even the slab's gap, and serve only to compare states. The dipole is the whole cell's, and is positive where its positive end is on top.", "in_order": [{"state": "the surface before the step", "is": "a minimum", "energy_eV": 0.0, "lengths_Å": {"H147–Si12": 4.49, "Si145–H147": 1.49}, "stiff_vibrations_per_cm": [2149, 2172], "bonded_neighbours_Å": {"Si12": "Si28 2.34, Si24 2.34, Si11 2.39", "Si145": "H147 1.49, H146 1.49, Si15 2.40, Si11 2.41", "H147": "Si145 1.49"}, "loewdin_charges_e": {"Si12": 0.05, "Si145": 0.35, "H147": -0.06, "mean of all atoms": 0.04}, "moments_muB": {"cell": 0.0, "Si16": 0.56, "Si12": -0.55}, "gap_eV": {"r²SCAN+rVV10": 0.53, "HSE06-D3(BJ)": 0.88}, "band_edges_from_the_vacuum_eV": {"r²SCAN+rVV10": {"highest_filled": -5.12, "lowest_empty": -4.59}, "HSE06-D3(BJ)": {"highest_filled": -5.26, "lowest_empty": -4.38}}, "dipole_e_Å": -0.14}, {"state": "the path's start", "is": "a minimum", "energy_eV": 0.15, "lengths_Å": {"H147–Si12": 4.32, "Si145–H147": 1.49}}, {"state": "the saddle", "is": "a saddle", "energy_eV": 1.01, "lengths_Å": {"H147–Si12": 1.73, "Si145–H147": 1.8}, "angles_deg": {"Si145–H147–Si12": 112}, "imaginary_wavenumber_per_cm": 539, "stiff_vibrations_per_cm": [2125], "bonded_neighbours_Å": {"Si12": "H147 1.73, Si28 2.34, Si11 2.37, Si24 2.41", "Si145": "H146 1.50, H147 1.80, Si11 2.39, Si15 2.42", "H147": "Si12 1.73, Si145 1.80"}, "loewdin_charges_e": {"Si12": 0.1, "Si145": 0.3, "H147": -0.04, "mean of all atoms": 0.04}, "gap_eV": {"r²SCAN+rVV10": 0.44, "HSE06-D3(BJ)": 0.68}, "dipole_e_Å": -0.11}, {"state": "the path's end", "is": "a minimum", "energy_eV": 0.13, "lengths_Å": {"H147–Si12": 1.49, "Si145–H147": 3.4}, "stiff_vibrations_per_cm": [2127, 2148], "bonded_neighbours_Å": {"Si12": "H147 1.49, Si28 2.32, Si24 2.33, Si11 2.37", "Si145": "H146 1.50, Si15 2.32, Si16 2.49, Si11 2.54", "H147": "Si12 1.49"}, "loewdin_charges_e": {"Si12": 0.17, "Si145": 0.26, "H147": -0.05, "mean of all atoms": 0.04}, "gap_eV": {"r²SCAN+rVV10": 0.67, "HSE06-D3(BJ)": 1.04}, "dipole_e_Å": -0.13, "other_bonds_since_the_reactants": "Si16–Si145 formed"}]}, "structures": {"about": "Positions in Å of the reacting groups and the atoms that hold them, with the vacuum along +z. The slab is periodic in its plane, so two bonded atoms may be printed a cell apart. The minima and saddles are r²SCAN+rVV10's.", "the path's start": "Si11 8.48 7.89 14.97; Si12 10.90 7.75 15.25; Si15 8.35 11.32 14.97; Si16 10.67 11.49 14.52; Si24 11.43 5.90 13.84; Si28 11.47 9.48 13.73; Si145 7.67 9.57 16.49; H146 6.18 9.64 16.41; H147 8.07 9.64 17.93", "the saddle": "Si11 8.38 7.85 14.92; Si12 10.75 7.79 14.97; Si15 8.37 11.34 15.03; Si16 10.68 11.47 14.62; Si24 11.49 5.79 13.85; Si28 11.47 9.56 13.62; Si145 8.95 9.52 16.52; H146 8.82 9.52 18.01; H147 10.60 8.80 16.37", "the path's end": "Si11 8.60 8.02 15.04; Si12 10.94 7.71 14.87; Si15 8.27 11.46 14.77; Si16 10.63 11.28 14.98; Si24 11.48 5.74 13.73; Si28 11.45 9.58 13.59; Si145 9.04 10.08 16.47; H146 9.04 10.20 17.96; H147 11.54 7.79 16.23"}, "notes_on_the_results": {"doubts": ["The program warned of the lowest product in HSE06-D3(BJ) (dispersion reference change)."]}, "run_times": ["relaxations with the learned potential PET-MAD and D3(BJ) (147 atoms): 59 s on 8 vCPUs (AMD EPYC).", "r²SCAN+rVV10 relaxation in our DFT code, with the learned potential PET-MAD choosing the steps, 7 runs (147 atoms): 76 to 438 s each on 16 vCPUs (AMD EPYC, Intel Xeon).", "r²SCAN+rVV10 single point in our DFT code, with a search for lower electronic states, 10 runs (147 atoms): 137 to 444 s each on 16 vCPUs (AMD EPYC, Intel Xeon).", "search for the step's paths with the learned potential PET-MAD and D3(BJ) (147 atoms): 737 s on 16 vCPUs (AMD EPYC).", "r²SCAN+rVV10 search for saddles and their ends in our DFT code, with the learned potential PET-MAD choosing the steps (147 atoms): 1,109 s on 16 vCPUs (AMD EPYC).", "rev-vdW-DF2 single point in our DFT code, with a search for lower electronic states, 2 runs (147 atoms): 146 to 242 s each on 16 vCPUs (AMD EPYC, Intel Xeon).", "RPBE single point in our DFT code, with a search for lower electronic states, 2 runs (147 atoms): 150 to 196 s each on 16 vCPUs (AMD EPYC, Intel Xeon).", "HSE06-D3(BJ) single point in our DFT code, with a search for lower electronic states (147 atoms): 22 s on one H200.", "rev-vdW-DF2 single points on 2 structures in our DFT code, with a search for lower electronic states (147 atoms): 189 s on 16 vCPUs (AMD EPYC).", "RPBE single points on 2 structures in our DFT code, with a search for lower electronic states (147 atoms): 165 s on 16 vCPUs (AMD EPYC).", "HSE06-D3(BJ) single points on 2 structures in our DFT code, with a search for lower electronic states (147 atoms): 46 s on one H200.", "r²SCAN+rVV10 force constants by finite differences in our DFT code, 3 runs (147 atoms): 441 to 2,733 s each on 16 vCPUs (AMD EPYC, Intel Xeon).", "search for the lowest product with the learned potential PET-MAD and D3(BJ) (147 atoms): 311 s on 16 vCPUs (Intel Xeon).", "HSE06-D3(BJ) single point in our DFT code, with a search for lower electronic states (147 atoms): 972 s on 16 vCPUs (AMD EPYC)."]}